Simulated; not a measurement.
{"formula": "Sr3Ga2O6", "space_group": "I4/mmm", "property": "point defect", "of": {"defect": "Sr vacancy", "site": ["Sr", "4e", 0, 0, 0.1816]}, "method": {"name": "r²SCAN supercell at one k-point, searched from several starting structures in PBEsol, corrected for its size, and set against HSE06's band edges", "program": "VASP 6.6.1, with our DFT code for the band edges and the permittivity, and pydefect 0.10.1 for the correction", "known_error": "This sort of defect wasn't checked systematically, but donors' levels deeper than 0.1 eV were 0.4 eV from measured ones on average, and anion vacancies' 0.6 eV, and localised holes were up to 0.8 eV too deep; formation energies were 0.5 eV off for Schottky and Frenkel pairs, nearly all in halides, and a like calculation of neutral oxygen vacancies was 0.8 eV off."}, "notes": ["At a charge of 0 or above, the vacancy's holes can bond the anions around it in many ways. So further starting structures brought those anions together, or moved one towards the empty site. The most promising new structures, if any, were also relaxed in r²SCAN, and count where it finds them clearly lower. A still lower one isn't ruled out.", "The remaining notes are on the crystal's structure and ground state.", "The gap in r²SCAN is typically 20 to 30% too narrow, by our tests."], "caution": "Some of these results are doubtful; see the notes after them.", "values": {"host_band_gap_eV": 2.85, "stable_charges": [0, -1, -2], "further_charges_may_be_stable": true, "transition_levels": [{"charges": "0/-1", "above_valence_band_eV": null, "below_conduction_band_eV": null}, {"charges": "-1/-2", "above_valence_band_eV": 0.82, "below_conduction_band_eV": 2.03, "kind": "hole localised at the defect"}], "formation_energy_with_fermi_level_at_valence_band_top_eV": {"0": null, "-1": 4.43, "-2": 5.26}, "formation_energy_with_fermi_level_in_mid_gap_eV": 2.41, "growth_for_these_energies": {"favours_the_defect": "most", "chemical_potentials_from_elements_at_0_K_eV": {"Sr": -4.85}, "in_equilibrium_with": ["the phases into which the crystal would decompose, in its place", "O₂ gas at 1000 K and 1 bar", "solid Sr₄Ga₂O₇ (structure by analogy)", "solid Sr₂Ga₂O₅ from the Materials Project"]}, "opposite_growth": {"chemical_potentials_from_elements_at_0_K_eV": {"Sr": -2.17}, "in_equilibrium_with": ["the phases into which the crystal would decompose, in its place", "solid Sr₄Ga₂O₇ (structure by analogy)", "solid Sr₂Ga₂O₅ from the Materials Project", "solid SrGa₄ from the Materials Project"], "adds_to_formation_energy_eV": 2.68}, "unpaired_electrons": {"-1": 1, "-2": 0}, "capture_of_a_carrier": {"charge_before": -1, "captures": "electron", "zero_phonon_line_eV": 2.03, "relaxation_energy_eV": 0.85, "mean_phonon_energy_meV": 51, "huang_rhys_factor": 16.5, "classical_barrier_to_nonradiative_capture_eV": 0.41, "emission_peak_if_radiative_eV": 1.18, "emission_width_at_300_K_eV": 0.56}}, "structure": {"cell": {"a": 3.851, "c": 20.169}, "sites": [["Sr", "2a", 0, 0, 0], ["Sr", "4e", 0, 0, 0.1816], ["Ga", "4e", 0, 0, 0.3962], ["O", "4e", 0, 0, 0.3037], ["O", "8g", 0, 0.5, 0.0845]], "relaxed_in": "r²SCAN", "starting_structure": "a calculated one from the Open Quantum Materials Database"}, "ground_state": {"method": "r²SCAN", "program": "our DFT code", "energy_above_hull_meV_per_atom": 16, "magnetic_order": "none"}, "notes_on_the_results": {"notes": ["Charges from +2 to −2 were calculated, in a supercell of 99 atoms whose images lie 11.6 Å apart. There, at one mean-value k-point, away from Γ, VASP relaxed 30 defect structures with PBEsol, and then, with r²SCAN, the best at each charge that the defect held. A relaxation stops, often at its first step in the second functional, once it is predicted to gain under 4 meV more in the first or 8 meV in the second, and that gain is counted. One that runs out of steps may have up to 50 meV left. The size correction (after Kumagai and Oba) uses a static permittivity of 11.2 to 17.3 by axis. Of two sites it is on the one that is lowest at a charge of −2, by 0.77 eV in PBEsol. Its other charges were started only there, and on another site its levels may differ.", "Aligned by the mean electrostatic potential, HSE06's valence-band top lies 0.83 eV below r²SCAN's, and its conduction-band bottom 0.26 eV above r²SCAN's, whose gap is 1.75 eV with the supercell's settings. Unless it is said below, a deep level stays put while those edges move, so its depth changes by that edge's shift.", "The level (0/−1) isn't given: a further hole may well be held like the one before it, but this method can't show how deeply. At the level (−1/−2) the hole is localised on a single O (one with 2 Ga and 3 Sr neighbours). Its energy is taken from the orbital that it empties, in the distorted cell with that orbital filled, since r²SCAN would spread it out, and moves with the valence-band top from r²SCAN to HSE06. It isn't known whether the defect can turn positive.", "At a charge of −2, its 9 nearest O (at first 2.46 to 2.75 Å away) move about 0.15 Å outwards. At a charge of −1 the defect has the localised hole. 52% of its orbital is on one O, with 24% in all on two more O nearby. The first O's 2 bonds to Ga, of 1.93 Å, lengthen by 0.07 Å, and its 3 bonds to Sr, of 2.50 to 2.72 Å, lengthen by between 0.01 and 0.12 Å.", "At a charge of 0 it or the atoms near it can rearrange, but the best such structure that was found misses being stable by 0.08 eV where it comes nearest: its 9 nearest O (at first 2.46 to 2.75 Å away) move by up to 0.4 Å outwards and 0.2 Å inwards, and two O have formed a bond of 1.58 Å.", "These energies put the crystal 16 meV per atom above its competing phases of other formulas, which is within the functional's error, so it is taken as level with them, which narrows the chemical potentials' range or fixes them.", "At a charge of −1 the defect can capture an electron from the conduction-band bottom, which frees 2.03 eV. The atoms then move, by 2.1 amu^½ Å in mass-weighted distance, and give 0.85 eV to phonons, so the emission peaks at 1.18 eV. Of that relaxation, 0.34 eV is the correction for the cell's size, mostly for the ions' polarisation beyond it. The motion and its forces are only those within the cell. By the forces that set off that motion, the phonons' mean energy is 51 meV, and so the Huang–Rhys factor is 16. That makes the band 0.49 eV wide at half its height in the cold, and 0.56 eV at 300 K. The two states' parabolas cross 0.41 eV up, which is the classical barrier to capture without light. Any error in HSE06's gap passes into these energies. Stiff modes rule the phonons' mean energy, so the Huang–Rhys factor is a lower bound. In our tests in GaN, this method's emission peaks were 0.15 to 0.9 eV too low.", "These further numbers aren't settled. By r²SCAN's own states, at +2, 0 and −2, without the trapped one, (0/−2) lies 0.41 eV above the valence-band top.", "By this method a hole also traps itself in the perfect crystal, by perhaps 0.24 eV, so no more than the rest of its depth binds it to the defect.", "These numbers aren't settled, and are only for information. With the Fermi level at the valence-band top, the formation energy came out at 4.37 eV or less at a charge of 0. A bound isn't a run's energy, but that of the next charge with a weakly bound carrier added.", "With the Fermi level at the valence-band top, the formation energy is 4.65 eV at a charge of +2. By these runs that charge is never stable, and in a larger cell the defect may not keep it.", "O₂ is taken as no richer than at 1000 K and 1 bar, and all else is at 0 K. With the Fermi level less than 0.22 eV below the conduction-band bottom its energy is below zero, so it would form until it had pushed the Fermi level back.", "HSE06 often makes so wide a gap too narrow, by a few tenths of an eV or, in the widest, by over 2 eV, so levels may lie further from one edge or both than is given, and one just inside the true gap may be missed. The edges' error also passes into the formation energies of charged states, and of those with a shallow or localised carrier."]}, "run_times": {"this_property": ["Our DFT code, r²SCAN single point (11 atoms, 72 k-points): 7 s on 4 vCPUs (AMD EPYC).", "Our DFT code, HSE06 single point with band energies (11 atoms, 72 k-points, bands at 1 k-point): 27 s on 16 vCPUs (AMD EPYC).", "Our DFT code, r²SCAN single point with band energies (11 atoms, 144 k-points, bands at 4 k-points): 6 s on 4 vCPUs (AMD EPYC).", "Our DFT code, r²SCAN DFPT Γ-point phonons, permittivity and Born charges with their ground state (11 atoms, 100 k-points, further k-points of its own for the field's response): 22 s on 16 vCPUs (AMD EPYC).", "pydefect, finite-size charge corrections, 29 runs: 2 to 4 s each on 4 vCPUs (Intel Xeon), summing to 63 s.", "Its runs, timed or not, include those on the perfect crystal, and any on an element, but not those behind its hull of competing phases."]}}